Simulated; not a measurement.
{"formula": "FeNi3", "space_group": "Pm-3m", "property": "dilute substitutional solute", "of": {"solute": "Ir"}, "method": {"name": "r²SCAN supercell, relaxed in a fixed cell and corrected for its strain", "program": "dft", "known_error": "In pure non-magnetic metals, plain r²SCAN missed 22 measured heats of solution by 0.13 eV on average and up to 0.5, 32 changes of volume by 0.6 Å³ and up to 3.8, with transition metals' the worst, and 18 bindings with a vacancy by 0.07 eV and up to 0.2, and all three heats at saturation were 0.3 to 0.7 eV too high; no compound was checked; no magnet was checked in this functional."}, "notes": ["Those differ slightly, which adds to the error of any difference between the runs, and can by itself fail a check.", "One atom of Ir took the place of one of Ni or Fe in a ferromagnetic supercell of 64 atoms that repeats every 9.9 Å, and the atoms were relaxed in the fixed cell. Each of two unlike sites was calculated.", "No site between the atoms was calculated. Each relaxation kept its starting symmetry, so a lower form with less would have been missed. Zero-point motion and the entropy of vibrations are left out.", "The remaining notes are on the crystal's structure and ground state.", "r²SCAN can give a metal moments that are too large, or that the real one lacks, and can choose the wrong order."], "structure": {"cell": {"a": 3.514}, "sites": [["Fe", "1a", 0, 0, 0], ["Ni", "3c", 0, 0.5, 0.5]], "relaxed_in": "r²SCAN", "starting_structure": "a measured one from the Crystallography Open Database"}, "values": {"replaces": "Ni", "heat_of_solution_from_its_element_eV": -0.06, "chemical_potential_of_the_replaced_atom_for_that_heat_from_its_element_eV": -0.16, "heat_of_solution_at_saturation_eV": 0.07, "change_of_volume_Å3_per_solute_atom": 5.3, "solute_moment_μB": 0.6}, "ground_state": {"method": "r²SCAN", "program": "dft", "energy_above_hull_meV_per_atom": 0, "magnetic_order": "ferromagnetic"}, "notes_on_the_results": {"notes": ["Its heat of solution on Ni is −0.06 eV, counted from fcc Ir (space group Fm-3m), so dissolving it gives off heat. That is for the growth of the host that favours the solute most, with a chemical potential, counted from the element at 0 K, of −0.16 eV for Ni, in equilibrium with solid FeNi from the Materials Project. It would be 0.34 eV on Fe, in the growth that favours each. At saturation the heat on Ni is 0.07 eV, with chemical potentials, counted from the elements at 0 K, of −0.03 eV for Ir and −0.05 eV for Ni, in equilibrium with solid FeIr₇ from Alexandria and solid FeIr (structure by analogy). The higher that is, the less dissolves.", "Relaxing moves the nearest atoms: 4 Fe by 0.04 Å outwards on average; 8 Ni by 0.04 Å outwards on average. By the cell's stress and the host's bulk modulus, each atom of Ir would swell the crystal by 5.3 Å³, or 49% of a mean atom's volume. For the fixed cell's strain, 0.02 eV has been taken off its energy there. The Ir has a moment of 0.59 μB, along the host's. It changes the crystal's net moment by −0.11 μB."]}, "run_times": {"this_property": ["Choice of a supercell: 2 s on 16 vCPUs (Intel Xeon).", "r²SCAN single point, 3 runs (4 atoms, 3,456 k-points, spin-polarised): 9 to 12 s each on 4 vCPUs (AMD EPYC), summing to 31 s.", "r²SCAN single point, 4 runs (64 atoms, spin-polarised): from 33 s (3×3×3 k-mesh) to 3.2 min (6×6×6 k-mesh) on 16 vCPUs (AMD EPYC), summing to 6.5 min.", "r²SCAN relaxation in a fixed cell, 4 runs (64 atoms, 3×3×3 k-mesh, spin-polarised, 4 steps): 40 to 68 s each on 16 vCPUs (AMD EPYC), summing to 3.6 min.", "r²SCAN single point, 2 runs (64 atoms, 3×3×3 k-mesh, spin-polarised): 1.9 to 2.9 min each on 16 vCPUs (AMD EPYC).", "Together these used 4.0 vCPU-hours.", "Its runs, timed or not, include those on the perfect crystal, but not any shared ones behind its elements' energies and its competing phases."]}}